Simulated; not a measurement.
{"formula": "Ta6W5Mn", "space_group": "Immm", "property": "relaxed structure and formation energy", "method": {"name": "r²SCAN", "program": "dft", "known_error": "On magnetic metals in our tests, it missed measured formation enthalpies by 0.08 eV per atom and volumes by 2% on average. Its competing phases and elements may have used any of our builds. Put on one zero, their energies agreed within 0.13 meV per atom in nine of ten, but about one magnetic run in fifty ended in another state."}, "notes": ["A learned potential took the relaxation's first steps, and DFT finished it. No distortion of lower symmetry was looked for, except any that an order of spins or orbitals brings, so the crystal may be unstable against one.", "The values with spin–orbit coupling rest on a further run, with no atom moved and the spins started along c. All the others leave it out.", "The hull is built from a list of measured and predicted phases of these elements, in the same method. Most of those were relaxed by a learned potential and then loosely by DFT, which in a few left the potential's cell as it was.", "In our tests the cohesive energies of 22 transition metals missed by 0.4 eV per atom on average, and a compound carries its elements' errors in proportion.", "The states at the Fermi level are averaged over about 0.1 eV.", "A label such as Ta1 counts that element's sites, in the structure's order.", "The formation energy is relative to bcc Ta, bcc W and antiferromagnetic δ-Mn (lower in r²SCAN than its usual form).", "Our list of phases has no other structure of this formula, so none was compared.", "r²SCAN can give a metal moments that are too large, or that the real one lacks, and can choose the wrong order."], "values": {"formation_energy_eV_per_atom": -0.072, "energy_above_hull_meV_per_atom": 39, "cohesive_energy_eV_per_atom": 7.64, "band_gap_eV": 0.0, "states_at_fermi_level_per_eV_per_atom": 0.67, "unenhanced_sommerfeld_coefficient_mJ_per_K2_per_mol_of_atoms": 1.57, "density_g_per_cm3": 17.16, "volume_Å3_per_atom": 16.61, "magnetic_order": "antiferromagnetic", "kind_of_order_is_decided_in_this_method": true, "net_moment_μB_per_formula_unit": 0.0, "formation_energy_with_spin_orbit_eV_per_atom": -0.071, "band_gap_with_spin_orbit_eV": 0.0, "states_at_fermi_level_with_spin_orbit_per_eV_per_atom": 0.66, "dimensions_of_bonding": 3, "is_polar": false, "nearest_neighbours_Å": {"Ta–W": 2.76, "Ta–Mn": 2.79}, "neighbours": {"Ta1": "6 W (2 at 2.76, 2 at 2.77 and 2 at 2.78 Å), 2 Mn at 2.79 Å and 6 Ta (1 at 3.18, 4 at 3.22 and 1 at 3.24 Å)", "Ta2": "7 W (3 at 2.78, 3 at 2.79 and 1 at 2.81 Å), 1 Mn at 2.79 Å and 6 Ta at 3.20 to 3.23 Å", "W1": "8 Ta (4 at 2.77 and 4 at 2.79 Å), 2 Mn at 3.21 Å and 4 W at 3.22 Å", "W2": "8 Ta at 2.78 Å and 6 W (2 at 3.21, 2 at 3.22 and 2 at 3.24 Å)", "W3": "8 Ta (2 at 2.76, 4 at 2.79 and 2 at 2.81 Å), 2 Mn at 3.19 Å and 4 W (2 at 3.21 and 2 at 3.24 Å)", "Mn": "8 Ta at 2.79 Å and 6 W (4 at 3.19 and 2 at 3.21 Å)"}, "lowest_mixture_of_other_formulas": [{"formula": "TaW", "space_group": "Imma", "share_of_atoms": 0.833, "formation_energy_eV_per_atom": -0.107, "structure_is_from": "OQMD"}, {"formula": "TaMn", "space_group": "Pm-3m", "share_of_atoms": 0.167, "formation_energy_eV_per_atom": -0.131, "structure_is_by_analogy": true}], "energy_above_that_mixture_meV_per_atom": 39}, "structure": {"cell": {"a": 4.543, "b": 6.425, "c": 13.656}, "sites": [["Ta", "4g", 0, 0.2477, 0], ["Ta", "8l", 0, 0.251, 0.3329], ["W", "2b", 0, 0.5, 0.5], ["W", "4i", 0, 0, 0.1668], ["W", "4j", 0.5, 0, 0.3362], ["Mn", "2c", 0.5, 0.5, 0]], "relaxed_in": "r²SCAN", "before_relaxation": {"source": "a calculated one from the Alexandria database", "space_group": "Immm", "cell": {"a": 4.544, "b": 6.446, "c": 13.663}, "sites": [["Ta", "4g", 0, 0.2554, 0], ["Ta", "8l", 0, 0.2473, 0.3355], ["W", "2b", 0, 0.5, 0.5], ["W", "4i", 0, 0, 0.1659], ["W", "4j", 0.5, 0, 0.3333], ["Mn", "2c", 0.5, 0.5, 0]]}}, "run_times": {"relaxation_and_ground_state": ["The learned potential PET-OMat, first guess at the structure, which DFT may not use (12 atoms): 7 s on 4 vCPUs (Intel Xeon).", "r²SCAN single point, 5 runs (12 atoms): from 13 s (160 k-points, light settings) to 25 s (160 k-points, spin-polarised, light settings) on 4 vCPUs (AMD EPYC), summing to 93 s.", "r²SCAN single point, 8 runs: from 9 s (12 atoms, 192 k-points, spin-polarised, light settings) to 61 s (24 atoms, 240 k-points, spin-polarised) on 16 vCPUs (AMD EPYC), summing to 3.2 min.", "r²SCAN relaxation, 4 runs: from 10 s (12 atoms, 192 k-points, 5 steps) to 1.9 min (24 atoms, 240 k-points, spin-polarised, 5 steps) on 16 vCPUs (AMD EPYC), summing to 3.5 min.", "r²SCAN single point with band energies (24 atoms, 240 k-points, bands at 172 k-points, spin-polarised): 2.2 min on 16 vCPUs (AMD EPYC).", "r²SCAN single point with density of states (24 atoms, 50 k-points, 400-point k-mesh for the density of states, spin-polarised): 51 s on 16 vCPUs (AMD EPYC).", "r²SCAN+SOC single point with density of states (24 atoms, 50 k-points, 400-point k-mesh for the density of states): 1.8 min on 16 vCPUs (AMD EPYC).", "Together these used 3.2 vCPU-hours."]}}